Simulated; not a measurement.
{"formula": "Ba2ZnGe2O7", "space_group": "P-42_1m", "property": "surface energy and band edges", "of": {"face": "(1 0 0)", "termination": "O, with Ba at 1.27 Å beneath it as cut"}, "method": {"name": "r²SCAN on a slab, with HSE06 for the band edges that are marked so", "program": "dft", "known_error": "In our tests on ten faces, ionisation energies were on average 0.4 eV off in HSE06 and 0.8 in r²SCAN, and up to 1.1 and 1.7 too low (MgO), and seven faces' affinities 0.3 and 0.4 eV off on average, and up to 0.9 and 1.2; the surface energy is untested."}, "notes": ["The band edges are the crystal's own, and leave out the face's states in the gap.", "The cut isn't flat, but goes round some atoms.", "The cut breaks 12.9 Ba–O (2.67 to 2.73 Å) and 4.3 Zn–O (1.97 Å) bonds per nm², for the two new faces together.", "The slab is bare and stoichiometric. A learned potential (PET-OMat) chose its cut and starting positions, from which r²SCAN relaxed it, with its middle held. A reconstruction may have been missed.", "The remaining notes are on the crystal's structure and ground state.", "The gap in r²SCAN is typically 20 to 30% too narrow, by our tests."], "structure": {"cell": {"a": 8.364, "c": 5.574}, "sites": [["Ba", "4e", 0.1652, 0.6652, 0.4924], ["Zn", "2a", 0, 0, 0], ["Ge", "4e", 0.3587, 0.8587, 0.0387], ["O", "2c", 0, 0.5, 0.8421], ["O", "4e", 0.3614, 0.8614, 0.7295], ["O", "8f", 0.0798, 0.183, 0.8134]], "relaxed_in": "r²SCAN", "starting_structure": "a calculated one from the Materials Project", "slab": {"atoms": 72, "thickness_A": 25.1, "surface_cell": {"a": 5.57, "b": 8.36, "gamma": 90.0}}}, "values": {"surface_energy_J_per_m2": 1.01, "ionisation_energy_eV": 6.65, "electron_affinity_eV": 2.88, "ionisation_energy_hse06_eV": 7.6, "electron_affinity_hse06_eV": 2.56, "gap_at_face_eV": 3.22, "filled_surface_states_above_valence_top_eV": 0.55, "tensile_surface_stress_averaged_over_directions_N_per_m": 0.6, "outer_atoms_move_out_from_slab_middle_A": {"O": -0.14}}, "ground_state": {"method": "r²SCAN", "program": "dft", "energy_above_hull_meV_per_atom": 0, "magnetic_order": "none"}, "run_times": {"this_property": ["The learned potential PET-OMat, first guess at the structure, which DFT may not use (24 atoms): 10 s on 4 vCPUs (Intel Xeon).", "The learned potential PET-OMat, screening and relaxations of candidate slabs, 3 runs (at most 128 atoms): from 3.6 min (1 face) to 12 min (13 faces) on 16 vCPUs, summing to 20 min.", "r²SCAN relaxation in a fixed cell, 6 runs (cell with vacuum): from 40 s (48 atoms, 6 k-points, 8 steps) to 3.1 min (120 atoms, 4 k-points, 7 steps) on 16 vCPUs (AMD EPYC), summing to 7.9 min.", "r²SCAN single point, 9 runs (cell with vacuum): from 17 s (48 atoms, 6 k-points) to 85 s (120 atoms, 6 k-points) on 16 vCPUs (AMD EPYC), summing to 6.5 min.", "r²SCAN single point, 3 runs (24 atoms): from 22 s (36 k-points) to 32 s (40 k-points) on 4 vCPUs (AMD EPYC), summing to 85 s.", "r²SCAN single point with band energies, 3 runs (cell with vacuum): from 1.7 min (72 atoms, 8 k-points, bands at 18 k-points) to 3.9 min (120 atoms, 6 k-points, bands at 14 k-points) on 16 vCPUs (AMD EPYC), summing to 7.5 min.", "r²SCAN single point with band energies (24 atoms, 16 k-points, bands at 1 k-point): 14 s on 4 vCPUs (AMD EPYC).", "HSE06 single point (24 atoms, 16 k-points): 26 s on 16 vCPUs (AMD EPYC).", "HSE06 single point, 3 runs (cell with vacuum): from 1.8 min (48 atoms, 6 k-points) to 2.7 min (72 atoms, 4 k-points) on 16 vCPUs (AMD EPYC), summing to 6.3 min.", "r²SCAN single point (48 atoms, 6 k-points, cell with vacuum): 21 s on 16 vCPUs (AMD EPYC).", "Together these used 13 vCPU-hours.", "These runs were for 3 cuts of its faces together."]}}